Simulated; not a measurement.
{"formula": "In2GaBi", "space_group": "P4/mmm", "property": "electric field gradients and quadrupole couplings", "method": {"name": "r²SCAN+rVV10", "program": "dft", "known_error": "In our tests on 74 crystals, 83 quadrupole couplings of various elements lay typically 10% from the measured ones, and within 25% four times in five, though small ones can be far off."}, "notes": ["The gradients are for atoms at rest. Vzz is the tensor's principal value of largest size. A coupling is the size of eQVzz/h, for the isotope's tabulated quadrupole moment Q (Stone, IAEA, INDC(NDS)-0833, 2021, and for Bi arXiv:2503.19488). The gradients are calculated with harder PAW data than usual, which can change the gradients at elements other than Bi by about a tenth.", "Spin–orbit coupling is left out, which can move the gradients at and beside In and Bi. In our tests it moved some heavy elements' by next to nothing, and Bi's in Bi₂Se₃ by over half."], "caution": "Some of these results are doubtful; see the notes after them.", "values": {"sites": {"In": {"Vzz_1e21_V_per_m2": -0.88, "asymmetry": 0.0, "isotope": "115In", "quadrupole_coupling_size_MHz": 16.5, "highest_NQR_line_MHz": 2.75}, "Ga": {"Vzz_1e21_V_per_m2": -0.41, "asymmetry": 0.0, "isotope": "69Ga", "quadrupole_coupling_size_MHz": 1.69, "highest_NQR_line_MHz": 0.843}, "Bi": {"Vzz_1e21_V_per_m2": -23.6, "asymmetry": 0.0, "Vzz_axis": "along c", "isotope": "209Bi", "quadrupole_coupling_size_MHz": 241, "highest_NQR_line_MHz": 40.2}}}, "structure": {"cell": {"a": 3.499, "c": 8.264}, "sites": [["In", "2g", 0, 0, 0.2171], ["Ga", "1c", 0.5, 0.5, 0], ["Bi", "1d", 0.5, 0.5, 0.5]], "relaxed_in": "r²SCAN+rVV10", "starting_structure": "a calculated one from the Alexandria database"}, "ground_state": {"method": "r²SCAN+rVV10", "program": "dft", "energy_above_hull_meV_per_atom": 117, "magnetic_order": "none"}, "notes_on_the_results": {"notes": ["By Löwdin's projections, Bi's p orbital along the axis of Vzz holds 1.04 electrons, and the two across it 0.97 each on average. These counts move charge from anions to cations, so they compare only between sites with like neighbours, and to about 0.03 electron. In our tests an imbalance of under 0.2 electron followed the gradient poorly.", "At In and Ga, a coarser mesh of k-points may change the gradient by up to a quarter, or by 0.04 × 10²¹ V/m² where it is small.", "The remaining notes are on the crystal's structure and ground state.", "The crystal's relaxation moved far from the starting structure."]}, "run_times": {"this_property": ["r²SCAN+rVV10 single point with electric field gradients, 2 runs (4 atoms, 800 eV cutoff): 38 s (3,888 k-points) and 60 s (10,108 k-points) on 16 vCPUs (Intel Xeon).", "r²SCAN+rVV10 single point (4 atoms, 2,028 k-points): 38 s on 4 vCPUs (Intel Xeon).", "Together these used 29 vCPU-minutes."]}}